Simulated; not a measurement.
{"formula": "KCr5Se8", "space_group": "C2/m", "property": "orbital make-up of the electronic states", "method": {"name": "r²SCAN, with Löwdin's projections of the states", "program": "our DFT code", "known_error": "In our tests on 61 crystals, our DFT code and VASP agreed within 0.05 eV on a centre and 1 point on a share nine times in ten, but another choice of orbitals often changes a share by 10 to 60% of itself, and typically moves a centre by 0.1 eV, or by 0.3 for an early metal's d and 0.7 for a metal's p."}, "notes": ["Our DFT code projects the states on free atoms' orbitals, made orthogonal by Löwdin's method, and our own script averages over energy, so counts and shares are approximate.", "A shell's centre is the mean energy of the middle 80% of its filled states, over all its element's atoms, and its marks are the means around their 10% and 90% points. Its count includes its share of the bonds, so a formally empty shell has one too.", "Energies are from the valence-band top, and states are counted down to −17 eV. A shell may have gaps between its marks, so its centre is a mean and needn't be a level. Weight in a distant band can pull a mark far out, and the centre too.", "The shares of the highest filled and the lowest empty state are means over any states that are degenerate with them. Those within 0.3 eV can differ, since a flatter band nearby can outweigh that state.", "The rest of the states lies in shells that aren't named, such as most elements' outer s, or in no orbital, as between the atoms. Most metals' empty p shells aren't projected on, so their neighbours' counts and shares take in part of that weight.", "These states are calculated without spin–orbit coupling, which would split Se 4p.", "The remaining notes are on the crystal's structure and ground state.", "r²SCAN can choose the wrong magnetic order, or give one to a crystal that really has none."], "caution": "The crystal's structure or ground state is in some doubt; see the notes after the results.", "values": {"filled_shells": {"K 3p": {"electrons_per_atom": 6.0, "centre_eV": -14.63, "lower_mark_eV": -14.8, "upper_mark_eV": -14.5}, "Cr 3d": {"electrons_per_atom": 4.7, "centre_eV": -2.37, "lower_mark_eV": -4.9, "upper_mark_eV": -1.1}, "Se 4p": {"electrons_per_atom": 4.7, "centre_eV": -3.04, "lower_mark_eV": -5.0, "upper_mark_eV": -1.1}}, "shares_within_0.3_eV_of_the_valence_band_top_percent": {"Se 4p": 79, "Cr 3d": 18, "the rest": 3}, "shares_within_0.3_eV_of_the_conduction_band_bottom_percent": {"Cr 3d": 59, "Se 4p": 32, "the rest": 9}, "shares_of_the_highest_filled_state_percent": {"Se 4p": 81, "Cr 3d": 16, "the rest": 3}, "shares_of_the_lowest_empty_state_percent": {"Cr 3d": 65, "Se 4p": 26, "the rest": 8}, "other_spins_edge_below_the_valence_band_top_eV": 0.31, "other_spins_edge_above_the_conduction_band_bottom_eV": 0.68, "top_and_bottom_have_opposite_spins": false}, "structure": {"cell": {"a": 18.958, "b": 3.677, "c": 9.103, "beta": 105.41}, "sites": [["K", "2a", 0, 0, 0], ["Cr", "2d", 0, 0.5, 0.5], ["Cr", "4i", 0.1579, 0, 0.4745], ["Cr", "4i", 0.2045, 0, 0.8343], ["Se", "4i", 0.0761, 0, 0.6509], ["Se", "4i", 0.2619, 0, 0.3442], ["Se", "4i", 0.3298, 0, 0.0115], ["Se", "4i", 0.4162, 0, 0.677]], "relaxed_in": "r²SCAN", "starting_structure": "a calculated one from the Materials Project"}, "ground_state": {"method": "r²SCAN", "program": "our DFT code", "energy_above_hull_meV_per_atom": 0, "magnetic_order": "ferromagnetic"}, "notes_on_the_results": {"notes": ["The highest energy at which K 3p holds most of the states is −14.53 eV, with no empty range between that and the next filled states.", "The remaining notes are on the crystal's structure and ground state.", "The gap depends on the magnetic order: on the k-points of the final runs in r²SCAN, an order with opposed spins at +3.5 meV per Cr has a gap about 0.3 eV wider than the given order's.", "Without a U, the gap in r²SCAN of a compound with moments on an open d shell can be several times too narrow."]}, "run_times": {"this_property": ["Our DFT code, r²SCAN single point with density of states (14 atoms, 256 k-points, 1,575-point k-mesh for the density of states, spin-polarised): 7.8 min on 16 vCPUs (Intel Xeon)."]}}